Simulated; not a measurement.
{"material": "amorphous Si₅₆Al₃₈Ca₆ oxide", "nominal_atomic_percent": {"Al": 13.82, "Ca": 2.18, "O": 63.64, "Si": 20.36}, "how_its_cells_were_made": "The learned potential PET-MAD-S 1.6 cooled 6 melts of about 101 atoms (starting temperature 4000 to 4200 K) at 87 to 93 K/ps, with its pressure corrected to DFT's, to 45% of their starting temperature, and then to 300 K in a few ps. VASP, in r²SCAN+rVV10 without spin, then relaxed each glass's atoms and volume at 0 K. Springs kept the hot anions from pairing. So fast a quench leaves more disorder than a real glass has, and the composition may really crystallise or unmix.", "cell": "Number 2 of 6. One cell's values scatter about the glass's.", "atoms_in_the_cell": {"Al": 14, "Ca": 2, "O": 65, "Si": 21}, "structure": {"method": "A learned potential's quench, last relaxed in r²SCAN+rVV10 by our DFT code.", "cubic_cell_side_angstrom": 10.993, "positions_angstrom": {"Al": [[4.86, 4.78, 7.55], [6.47, 3.67, 3.36], [8.87, 4.19, 4.26], [7.46, 10.46, 1.26], [2.4, 10.97, 10.95], [0.63, 2.83, 6.84], [8.29, 1.41, 9.67], [9.05, 4.06, 7.84], [3.6, 5.78, 9.69], [1.47, 8.94, 1.99], [7.61, 7.56, 0.24], [4.19, 10.54, 2.47], [2.45, 6.89, 4.14], [2.41, 6.73, 0.88]], "Ca": [[0.5, 10.7, 7.91], [1.2, 0.9, 4.02]], "O": [[2.05, 5.24, 4.03], [6.56, 6.21, 0.21], [0.61, 9.79, 3.2], [5.57, 2.51, 10.91], [0.4, 3.08, 0.33], [4.09, 2.09, 8.8], [2.7, 10.14, 1.51], [4.01, 5.86, 0.51], [0.82, 7.95, 0.62], [6.51, 7.54, 7.72], [10.46, 1.46, 2.3], [8.1, 0.17, 2.69], [5.87, 10.96, 5.13], [4.01, 6.3, 7.98], [3.05, 3.15, 0.2], [6.82, 8.72, 1.41], [10.95, 4.22, 7.83], [0.48, 10.28, 5.73], [8.53, 5.67, 8.11], [1.51, 5.29, 1.03], [1.08, 2.98, 5.15], [6.29, 10.23, 7.73], [5.66, 0.22, 1.65], [5.41, 6.73, 2.52], [10.37, 1.61, 7.06], [8.2, 2.8, 3.18], [7.74, 1.09, 6.53], [2.27, 9.95, 9.55], [6.36, 5.1, 6.84], [3.68, 3.76, 6.83], [9.75, 8.49, 4.45], [3.67, 0.65, 3.73], [7.37, 4.95, 4.09], [8.29, 2.79, 8.68], [10.32, 8.79, 9.51], [1.23, 7.86, 4.87], [1.87, 1.87, 7.57], [1.5, 6.27, 7.21], [5.67, 4.23, 1.92], [4.82, 9.13, 3.16], [9.27, 7.14, 0.28], [9.04, 10.94, 8.91], [8.25, 6.91, 5.9], [4.78, 4.44, 9.39], [0.78, 0.57, 0.12], [8.98, 3.45, 6.01], [2.51, 7.56, 2.45], [8.93, 9.89, 0.46], [4.85, 8.87, 9.38], [0.09, 6.34, 9.52], [1.65, 3.15, 2.59], [7.19, 8.16, 3.89], [10.48, 4.47, 3.73], [2.16, 4.82, 9.29], [2.85, 7.42, 10.11], [7.99, 9.54, 5.96], [9.23, 1.66, 0.09], [6.93, 0.41, 10.57], [4.03, 1.27, 6.23], [7.54, 8.74, 9.69], [9.6, 1.22, 4.63], [4.02, 0.5, 10.76], [3.59, 6.95, 5.48], [5.55, 2.49, 4.27], [2.85, 8.5, 7.6]], "Si": [[10.63, 7.5, 10.53], [4.27, 3.04, 10.11], [8.29, 8.25, 5.03], [5.48, 5.67, 1.29], [3.23, 8.72, 9.17], [1.71, 3.72, 1.02], [6.26, 8.86, 8.57], [9.11, 1.78, 6.08], [1.04, 4.06, 3.87], [6.02, 8.18, 2.81], [0.93, 5.43, 8.49], [7.4, 6.29, 7.14], [9.01, 1.38, 3.1], [6.94, 10.7, 6.3], [4.81, 1.18, 4.81], [10.7, 1.66, 0.67], [2.94, 7.01, 6.92], [9.0, 9.67, 9.89], [5.49, 0.92, 0.18], [0.25, 9.09, 4.67], [3.42, 2.27, 7.34]]}}, "density": {"method": "The volume that VASP's r²SCAN+rVV10 gave after the learned potential's quench.", "known_error": "It was 4% from the measured density (root mean square) in 45 oxide glasses and dense films.", "g_per_cm3": 2.61}, "thermal_conductivity": {"method": "Calculated by the harmonic theory of Allen and Feldman, in r²SCAN+rVV10 without spin, by our plane-wave PAW DFT code. That relaxed the cell's atoms again at its volume, to 0.003 eV/Å, and found its force constants by perturbation theory, at 500 eV and Γ. They were interpolated to 4×4×4 wavevectors, with the long-ranged forces of the Born charges. A mode's diffusivity sums its couplings to the others by the heat flux, and we gave that sum's delta function a Gaussian's standard deviation of 1.4 meV, which is four spacings of the lower half of the modes. The modes have Bose–Einstein statistics, and the structure is frozen at every temperature. Anharmonicity, the long free paths of sound waves, any electrons' heat and a film's interfaces are left out.", "known_error": "It usually reads low, and it failed its check on films. For about 55 bulk oxide glasses at room temperature, it gave a median 0.8 of the measured value, and 0.65 to 1.1 for eight in ten. About a quarter of those were measured as diffusivities, which we multiplied by our own heat capacities. For 19 oxide and nitride films the median was 0.8 too, but that range was 0.5 to 1.6, and it predicted the changes between one laboratory's films no better than assuming none. In–Zn and In–Ga–Zn oxides read 0.45 to 0.75, and no oxide of Hf or Zr could be checked. Other temperatures are nearly unchecked, and the cold values can be much lower still, as Si₃N₄'s was at 100 K.", "at_300_k_w_per_m_k": 0.967, "along_x_y_and_z_at_300_k_w_per_m_k": [1.01, 0.923, 0.973], "by_temperature_w_per_m_k": {"100 K": 0.452, "150 K": 0.65, "200 K": 0.79, "250 K": 0.892, "300 K": 0.967, "400 K": 1.07, "500 K": 1.13, "600 K": 1.17}}, "dielectric_response": {"method": "Perturbation theory in r²SCAN+rVV10 by our DFT code, on a shifted 2×2×2 mesh, with the ions' part from the harmonic modes at Γ. One soft mode can dominate that part in a cell.", "known_error": "These weren't themselves checked against measurements. In 356 oxide cells both constants were a median 2% above those of a method in VASP, whose static constant erred by about 25% against measured oxides. That one was 1.6 to 1.8 times too high for five of nine films with much La or Zr, and only 0.4 to 0.6 of the four highest measured constants, those of Nb₂O₅, SrTa₂O₆, LaLuO₃ and a bismuth borate.", "electronic_dielectric_constant": 2.43, "static_dielectric_constant": 5.56, "mean_born_charges_e": {"Al": 2.69, "Ca": 2.42, "O": -1.68, "Si": 3.19}}, "run_times": ["r²SCAN+rVV10 relaxation, perturbation theory with a field and Allen–Feldman sums in our DFT code (102 atoms): 350 s on 16 vCPUs (AMD EPYC)."]}